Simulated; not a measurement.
{"formula": "C8H15FN6O4S", "space_group": "P-1", "property": "spin–orbit splittings at the band edges", "method": {"name": "r²SCAN with spin–orbit coupling", "program": "dft", "known_error": "In our tests on 11 semiconductors with no atom heavier than tellurium, r²SCAN's split-off energies were typically 5% under the measured ones (in Carrier and Wei, arXiv:cond-mat/0403409), while its gaps are usually too narrow, and its spin splittings have had only one test against measurement (Sakano et al., arXiv:1205.3005)."}, "notes": ["The bands, and so the gap, were made self-consistent with spin–orbit coupling, with no atom moved.", "The crystal has an inversion, which with time reversal keeps every level twofold, so no band's spins are split.", "Coordinates of k are in the reciprocal axes of the conventional cell.", "The remaining notes are on the crystal's structure and ground state.", "In a crystal of molecules, the gap in r²SCAN+rVV10 was typically 35 to 45% narrower than by G₀W₀ in our tests."], "structure": {"cell": {"a": 8.345, "b": 8.386, "c": 10.493, "alpha": 111.85, "beta": 95.81, "gamma": 104.56}, "sites": [["C", "2i", 0.0543, 0.1395, 0.4148], ["C", "2i", 0.1688, 0.1912, 0.0719], ["C", "2i", 0.1936, 0.6296, 0.1992], ["C", "2i", 0.2478, 0.2741, 0.8874], ["C", "2i", 0.2801, 0.9207, 0.5759], ["C", "2i", 0.3254, 0.1792, 0.102], ["C", "2i", 0.4038, 0.5642, 0.3411], ["C", "2i", 0.4484, 0.2224, 0.0252], ["H", "2i", 0.0159, -0.0061, 0.3513], ["H", "2i", 0.0449, 0.4168, 0.7709], ["H", "2i", 0.0161, 0.2579, 0.9416], ["H", "2i", 0.0849, 0.1723, 0.527], ["H", "2i", 0.0971, 0.5188, 0.3265], ["H", "2i", 0.0702, 0.1667, 0.1287], ["H", "2i", 0.1623, 0.211, 0.3856], ["H", "2i", 0.2471, 0.888, 0.464], ["H", "2i", 0.2926, 0.0614, 0.6397], ["H", "2i", 0.313, 0.7476, 0.0045], ["H", "2i", 0.3502, 0.8116, 0.867], ["H", "2i", 0.3551, 0.3906, 0.6994], ["H", "2i", 0.3961, 0.8904, 0.6001], ["H", "2i", 0.3908, 0.4692, 0.566], ["H", "2i", 0.4418, 0.6662, 0.188], ["O", "2i", 0.1612, 0.8458, 0.7779], ["O", "2i", 0.1726, 0.6953, 0.1121], ["O", "2i", 0.2026, 0.3092, 0.7854], ["O", "2i", 0.3048, 0.5122, 0.4091], ["N", "2i", 0.0682, 0.5632, 0.2523], ["N", "2i", 0.1314, 0.2399, 0.9655], ["N", "2i", 0.3541, 0.6248, 0.2416], ["N", "2i", 0.4051, 0.2683, 0.9201], ["N", "2i", 0.3949, 0.78, 0.9452], ["N", "2i", 0.4346, 0.4321, 0.6415], ["S", "2i", 0.1159, 0.7777, 0.6198], ["F", "2i", 0.371, 0.1333, 0.2072]], "relaxed_in": "r²SCAN+rVV10", "starting_structure": "a measured one from the Crystallography Open Database"}, "values": {"r²SCAN_gap_without_the_coupling_eV": 3.63, "r²SCAN_gap_with_the_coupling_eV": 3.63, "valence_top_at": "near k = (−0.25, 0.17, 0.08)", "conduction_bottom_at": "zone-boundary point k = (0.5, −0.5, 0)", "valence_spin_splitting_meV": 0, "valence_spin_splitting_coefficient_α_eV_Å": 0, "conduction_spin_splitting_meV": 0, "conduction_spin_splitting_coefficient_α_eV_Å": 0}, "ground_state": {"method": "r²SCAN+rVV10", "program": "dft", "energy_above_hull_meV_per_atom": 152, "magnetic_order": "none"}, "notes_on_the_results": {"notes": ["Without the coupling, neither edge is a threefold level that lies clear of the other bands, so no split-off energy is given.", "The remaining notes are on the crystal's structure and ground state.", "Its volume ends 7% smaller than in the measured structure from which it began. The calculation leaves out thermal and zero-point expansion."]}, "run_times": {"this_property": ["r²SCAN single point, 2 runs (70 atoms): 22 s (18 k-points) and 47 s (72 k-points) on 16 vCPUs (Intel Xeon).", "r²SCAN single point with band energies, 3 runs (70 atoms, 18 k-points): from 24 s (bands at 15 k-points) to 74 s (bands at 98 k-points) on 16 vCPUs (Intel Xeon), summing to 2.3 min.", "r²SCAN+SOC single point with band energies (70 atoms, 18 k-points, with a search for the band edges over many further k-points): 37 s on 16 vCPUs (Intel Xeon).", "Together these used 65 vCPU-minutes."]}}